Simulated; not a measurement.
{"formula": "AgCoPO4", "space_group": "I-4", "property": "electric field gradients and quadrupole couplings", "method": {"name": "r²SCAN+U (U = 2.3 eV on Co)", "program": "dft", "known_error": "In our tests on 74 crystals, none a known magnet or with a U, 83 quadrupole couplings lay typically 10% from the measured ones, but small ones can be far off, and in four salts with nearly degenerate d orbitals Fe's Mössbauer splittings were mostly 1.6 to 3 times too large."}, "notes": ["The gradients are for atoms at rest. Vzz is the tensor's principal value of largest size. A coupling is the size of eQVzz/h, for the isotope's tabulated quadrupole moment Q (Stone, IAEA, INDC(NDS)-0833, 2021).", "The gradients are those of the magnetic state, whose order, uneven filling of the orbitals or slight distortion can give a site a gradient or an asymmetry that the structure's symmetry forbids. Where it makes a site's atoms differ, the largest is given. An NQR line leaves out the hyperfine field of that order, which would split it.", "The remaining notes are on the crystal's structure and ground state.", "In our tests on oxides, the gap in r²SCAN with a U missed measured ones by 0.5 eV on average, and was about as often too wide as too narrow.", "r²SCAN+U can choose the wrong magnetic order, or give one to a crystal that really has none."], "caution": "The crystal's structure or ground state is in some doubt; see the notes after the results.", "values": {"sites": {"Ag": {"Vzz_1e21_V_per_m2": 6.59, "asymmetry": 0.0}, "Co": {"Vzz_1e21_V_per_m2": 3.09, "asymmetry": 0.0, "Vzz_axis": "along c", "isotope": "59Co", "quadrupole_coupling_size_MHz": 31.4, "highest_NQR_line_MHz": 6.72}, "P": {"Vzz_1e21_V_per_m2": -0.068, "asymmetry": 0.0}, "O": {"Vzz_1e21_V_per_m2": 8.6, "asymmetry": 0.56, "isotope": "17O", "quadrupole_coupling_size_MHz": 5.32, "highest_NQR_line_MHz": 1.51}}}, "structure": {"cell": {"a": 5.193, "c": 7.44}, "sites": [["Ag", "2a", 0, 0, 0], ["Co", "2b", 0, 0, 0.5], ["P", "2c", 0, 0.5, 0.25], ["O", "8g", 0.1382, 0.2962, 0.3661]], "relaxed_in": "r²SCAN+U (U = 2.3 eV on Co)", "starting_structure": "a calculated one from the Alexandria database"}, "ground_state": {"method": "r²SCAN+U", "program": "dft", "energy_above_hull_meV_per_atom": 23, "magnetic_order": "antiferromagnetic"}, "notes_on_the_results": {"notes": ["By Löwdin's projections, Co's d orbitals hold 7.22 electrons, and dxy + dx²−y² − (dxz + dyz)/2 − dz² is +0.02, with z along the axis of Vzz. These counts move charge from anions to cations, so they compare only between sites with like neighbours, and to about 0.03 electron. A positive imbalance makes Vzz more positive, but uneven p orbitals, which aren't counted, often outweigh it.", "The remaining notes are on the crystal's structure and ground state.", "The crystal lies 23 meV per atom above another structure of this formula, a measured one (COD 1007137) in space group P-1.", "The electrons with a U may settle in several states, and this is the lowest that a search found in this cell."]}, "run_times": {"this_property": ["r²SCAN+U single point with electric field gradients (14 atoms, 200 k-points, spin-polarised): 20 s on 16 vCPUs (AMD EPYC).", "r²SCAN+U single point (14 atoms, 200 k-points, spin-polarised): 22 s on 16 vCPUs (AMD EPYC).", "Together these used 11 vCPU-minutes."]}}